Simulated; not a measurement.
{"formula": "SrZn4Si3", "space_group": "P4/mmm", "property": "electric field gradients and quadrupole couplings", "method": {"name": "r²SCAN", "program": "dft", "known_error": "In our tests on 74 crystals, 83 quadrupole couplings of various elements lay typically 10% from the measured ones, and within 25% four times in five, though small ones can be far off."}, "notes": ["The gradients are for atoms at rest. Vzz is the tensor's principal value of largest size. A coupling is the size of eQVzz/h, for the isotope's tabulated quadrupole moment Q (Stone, IAEA, INDC(NDS)-0833, 2021). A site's number counts its element's sites in the structure's order."], "caution": "Some of these results are doubtful; see the notes after them.", "structure": {"cell": {"a": 4.333, "c": 7.701}, "sites": [["Sr", "1a", 0, 0, 0], ["Zn", "4i", 0, 0.5, 0.3231], ["Si", "1b", 0, 0, 0.5], ["Si", "2h", 0.5, 0.5, 0.1549]], "relaxed_in": "r²SCAN", "starting_structure": "a calculated one from the Alexandria database"}, "values": {"sites": {"Sr": {"Vzz_1e21_V_per_m2": 1.95, "asymmetry": 0.0, "isotope": "87Sr", "quadrupole_coupling_size_MHz": 14.4, "highest_NQR_line_MHz": 2.4}, "Zn": {"Vzz_1e21_V_per_m2": -1.61, "asymmetry": 0.7, "Vzz_axis": "along c (towards a neighbouring Zn)", "isotope": "67Zn", "quadrupole_coupling_size_MHz": 4.75, "highest_NQR_line_MHz": 1.32}, "Si1": {"Vzz_1e21_V_per_m2": -1.65, "asymmetry": 0.0}, "Si2": {"Vzz_1e21_V_per_m2": 1.72, "asymmetry": 0.0}}}, "ground_state": {"method": "r²SCAN", "program": "dft", "energy_above_hull_meV_per_atom": 61, "magnetic_order": "none"}, "notes_on_the_results": {"notes": ["At Sr, Si1 and Si2, a coarser mesh of k-points may change the gradient by up to a quarter, or by 0.04 × 10²¹ V/m² where it is small."]}, "run_times": {"this_property": ["r²SCAN single point with electric field gradients (8 atoms, 2,744 k-points): 10 s on 16 vCPUs (AMD EPYC).", "r²SCAN single point with electric field gradients (8 atoms, 1,280 k-points): 20 s on 4 vCPUs (AMD EPYC).", "Together these used 4.0 vCPU-minutes."]}}